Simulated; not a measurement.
{"formula": "Ga3BN4", "space_group": "Cm", "property": "elastic stiffness", "method": {"name": "r²SCAN, from the stresses under small strains with the atoms relaxed, at 0 K", "program": "dft", "known_error": "In our tests of r²SCAN on semiconductors and insulators without moments, the bulk modulus was typically 6% from the measured one (167 crystals), and the shear modulus 4%, mostly too high (57)."}, "notes": ["The remaining notes are on the crystal's structure and ground state.", "The gap in r²SCAN is typically 20 to 30% too narrow, by our tests."], "caution": "Some of these results are doubtful; see the notes after them.", "values": {"bulk_modulus_GPa": null, "shear_modulus_GPa": null, "young_modulus_GPa": null, "poisson_ratio": null, "elastically_stable": null, "elastic_constants_GPa": null, "density_g_per_cm3": 5.77}, "structure": {"cell": {"a": 11.122, "b": 3.045, "c": 5.264, "beta": 117}, "sites": [["Ga", "2a", 0, 0, 0], ["Ga", "2a", 0.2404, 0, 0.5795], ["Ga", "2a", 0.4822, 0, 0.4809], ["B", "2a", 0.7351, 0, 0.0501], ["N", "2a", 0.0517, 0, 0.3894], ["N", "2a", 0.2871, 0, 0.256], ["N", "2a", 0.5748, 0, 0.8993], ["N", "2a", 0.8011, 0, 0.8373]], "relaxed_in": "r²SCAN", "starting_structure": "an ordered model of a disordered alloy, made by putting other elements into a structure from the Materials Project or the Crystallography Open Database and relaxing it with the learned potential PET-OMat"}, "ground_state": {"method": "r²SCAN", "program": "dft", "energy_above_hull_meV_per_atom": 271, "magnetic_order": "none"}, "notes_on_the_results": {"notes": ["A strain of about 1% moves atoms by up to 0.46 Å, and that cell ends about 16 meV per atom below the relaxed crystal. So the crystal is unstable, or only a small barrier keeps it from a lower structure, and there are no reliable elastic constants. Atoms of the site N2, counting that element's sites in the structure's order, move furthest, one of them roughly along b, under the strain ε₅ = −1.5%, ε₆ = +1.5% (x along a and y in the plane of a and b).", "A linear fit to the stresses all the same gives, in GPa, C₁₁ = 443, C₁₂ = 116, C₁₃ = 142, C₂₂ = 366, C₂₃ = 121, C₃₃ = 412, C₄₄ = −450, C₅₅ = 153, C₆₆ = −87.9, C₁₅ = 39.6, C₂₅ = −18.0, C₃₅ = −6.0, C₄₆ = −369 (atoms relaxed under strains of about 1%, x along a and y in the plane of a and b). By those the crystal would be mechanically unstable. These numbers may be far off, and don't count as results.", "That fit includes the lower structure's stress, so its numbers aren't this crystal's.", "The remaining notes are on the crystal's structure and ground state.", "Another structure of this formula, one from the Materials Project in space group P-43m, lies 45 meV per atom below the crystal."]}, "run_times": {"this_property": ["r²SCAN relaxation in a fixed cell for the elastic constants, 8 runs (8 atoms, 240 k-points): from 7 s (4 steps) to 25 s (11 steps) on 16 vCPUs (AMD EPYC), summing to 2.0 min."]}}